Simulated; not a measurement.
{"formula": "TiCoIrGa", "space_group": "F-43m", "property": "relaxed structure and formation energy", "method": {"name": "r²SCAN", "program": "dft", "known_error": "On magnetic metals in our tests, it missed measured formation enthalpies by 0.08 eV per atom and volumes by 2% on average. Its competing phases and elements may have used any of our builds. Put on one zero, their energies agreed within 0.13 meV per atom in nine of ten, but about one magnetic run in fifty ended in another state."}, "notes": ["A learned potential took the relaxation's first steps, and DFT finished it. No distortion of lower symmetry was looked for, except any that an order of spins or orbitals brings, so the crystal may be unstable against one.", "The values with spin–orbit coupling rest on a further run, with no atom moved and the spins started along c. All the others leave it out.", "The hull is built from a list of measured and predicted phases of these elements, in the same method. Most of those were relaxed by a learned potential and then loosely by DFT, which in a few left the potential's cell as it was.", "In our tests the cohesive energies of 22 transition metals missed by 0.4 eV per atom on average, and a compound carries its elements' errors in proportion.", "The states at the Fermi level are averaged over about 0.1 eV.", "Our list of phases has no other structure of this formula, so none was compared.", "r²SCAN puts the magnetic metals Cr, Fe and Co too low in energy beside many of their compounds, so one that has been made can seem unstable, most of all where that element is among its competing phases. In our tests, the formation energies of CoSb, Co₂P, Zr₂Co, HfCo₂, FeGe, FeSi and Cr₃Si lay about 0.1 to 0.2 eV per atom above measured ones, but those of Pt's alloys with Cr or Fe (CrPt₃, FePt, FePt₃ and Fe₃Pt) lay about as far below.", "r²SCAN can give a metal moments that are too large, or that the real one lacks, and can choose the wrong order."], "values": {"formation_energy_eV_per_atom": -0.725, "energy_above_hull_meV_per_atom": 0, "cohesive_energy_eV_per_atom": 5.57, "band_gap_eV": 0.0, "states_at_fermi_level_per_eV_per_atom": 0.3, "unenhanced_sommerfeld_coefficient_mJ_per_K2_per_mol_of_atoms": 0.72, "density_g_per_cm3": 11.32, "volume_Å3_per_atom": 13.52, "magnetic_order": "antiferromagnetic", "kind_of_order_is_decided_in_this_method": true, "net_moment_μB_per_formula_unit": 0.0, "formation_energy_with_spin_orbit_eV_per_atom": -0.716, "band_gap_with_spin_orbit_eV": 0.0, "states_at_fermi_level_with_spin_orbit_per_eV_per_atom": 0.31, "dimensions_of_bonding": 3, "is_polar": false, "nearest_neighbours_Å": {"Co–Ga": 2.6, "Ti–Co": 2.6, "Ti–Ir": 2.6}, "neighbours": {"Ti": "4 Co at 2.60 Å, 4 Ir at 2.60 Å and 6 Ga at 3.00 Å", "Co": "4 Ti at 2.60 Å, 4 Ga at 2.60 Å and 6 Ir at 3.00 Å", "Ir": "4 Ti at 2.60 Å, 4 Ga at 2.60 Å and 6 Co at 3.00 Å", "Ga": "4 Co at 2.60 Å, 4 Ir at 2.60 Å and 6 Ti at 3.00 Å"}, "lowest_mixture_of_other_formulas": [{"formula": "Co2TiGa", "space_group": "Fm-3m", "share_of_atoms": 0.5, "formation_energy_eV_per_atom": -0.509, "structure_is_from": "the Materials Project"}, {"formula": "Ir2TiGa", "space_group": "I4/mmm", "share_of_atoms": 0.5, "formation_energy_eV_per_atom": -0.874, "structure_is_from": "OQMD"}], "energy_above_that_mixture_meV_per_atom": -34}, "structure": {"cell": {"a": 6.004}, "sites": [["Ti", "4a", 0, 0, 0], ["Co", "4c", 0.25, 0.25, 0.25], ["Ir", "4d", 0.75, 0.75, 0.75], ["Ga", "4b", 0.5, 0.5, 0.5]], "relaxed_in": "r²SCAN", "before_relaxation": {"source": "a calculated one from the Alexandria database", "space_group": "I-4m2", "cell": {"a": 4.038, "c": 6.682}, "sites": [["Ti", "2a", 0, 0, 0], ["Co", "2c", 0, 0.5, 0.25], ["Ir", "2d", 0, 0.5, 0.75], ["Ga", "2b", 0, 0, 0.5]]}}, "notes_on_the_results": {"notes": ["The crystal's relaxation began in space group I-4m2 with 4 atoms in the primitive cell, and ended within 0.03 Å of the higher symmetry of space group F-43m.", "The formation energy is relative to ω-Ti (lower in r²SCAN than its usual form), ferromagnetic fcc Co (lower in r²SCAN than its usual form), fcc Ir and α-Ga."]}, "run_times": {"relaxation_and_ground_state": ["The learned potential PET-OMat, first guess at the structure, which DFT may not use (4 atoms): 9 s on 4 vCPUs (AMD EPYC).", "r²SCAN single point, 12 runs: from 7 s (4 atoms, 200 k-points, spin-polarised) to 34 s (8 atoms, 810 k-points, spin-polarised) on 4 vCPUs (AMD EPYC), summing to 3.1 min.", "r²SCAN single point, 3 runs (spin-polarised, light settings): from 13 s to 18 s (both of those: 8 atoms, 500 k-points) on 16 vCPUs (AMD EPYC), summing to 46 s.", "r²SCAN relaxation, 2 runs (4 atoms, 9×9×9 k-mesh, spin-polarised): 19 s (2 steps) and 27 s (7 steps) on 4 vCPUs (AMD EPYC).", "r²SCAN relaxation, 2 runs (spin-polarised): 14 s (8 atoms, 384 k-points, 5 steps) and 23 s (4 atoms, 16×16×16 k-mesh, 4 steps) on 16 vCPUs (AMD EPYC).", "r²SCAN single point with band energies (8 atoms, 810 k-points, bands at 207 k-points, spin-polarised): 29 s on 16 vCPUs (AMD EPYC).", "r²SCAN single point with density of states (8 atoms, 245 k-points, 1,960-point k-mesh for the density of states, spin-polarised): 16 s on 16 vCPUs (AMD EPYC).", "r²SCAN+SOC single point with density of states (8 atoms, 245 k-points, 1,960-point k-mesh for the density of states): 32 s on 16 vCPUs (AMD EPYC).", "Together these used 59 vCPU-minutes."]}}